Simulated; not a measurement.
{"formula": "La2Y3Au2", "space_group": "C2/m", "property": "Bader charges", "method": {"name": "r²SCAN, with Bader's analysis of the density", "program": "our DFT code", "known_error": "In our tests on over 100 crystals, our DFT code's and VASP's mean charges of an element differed by 0.01 e in the median, and by about 0.3 e at most, in perchlorates, where our DFT code's match a calculation with all the electrons."}, "notes": ["Sites are numbered by element in the order of the structure's list, and are given only where an element's atoms differ by 0.05 e or more.", "A Bader charge is not an oxidation state: in a salt it's usually smaller, and in an alloy it also counts how the atoms share the space.", "Our own script averages the atoms' charges, and gives any maximum of the density on a bond between two like atoms of a non-metal or metalloid to those atoms.", "Electrons between the atoms, as in an electride, count as an atom's unless the density has a maximum there.", "The values leave out spin–orbit coupling.", "The remaining notes are on the crystal's structure and ground state.", "r²SCAN can give a metal moments that are too large, or that the real one lacks, and can choose the wrong order."], "values": {"mean_charges_e": {"La": 0.68, "Y": 1.09, "Au": -2.31}, "charges_of_unlike_sites_e": {"Y1": 1.3, "Y2": 0.98}, "mean_basin_volumes_Å3": {"La": 31.7, "Y": 23.3, "Au": 37.6}}, "structure": {"cell": {"a": 12.916, "b": 3.823, "c": 9.479, "beta": 116.95}, "sites": [["La", "4i", 0.3415, 0, 0.1878], ["Y", "2a", 0, 0, 0], ["Y", "4i", 0.1151, 0, 0.4435], ["Au", "4i", 0.3397, 0, 0.7623]], "relaxed_in": "r²SCAN", "starting_structure": "a calculated one from the Alexandria database"}, "ground_state": {"method": "r²SCAN", "program": "our DFT code", "energy_above_hull_meV_per_atom": 35, "magnetic_order": "antiferromagnetic"}, "run_times": {"this_property": ["Our DFT code, r²SCAN single point with Bader charges, 2 runs (14 atoms, 270 k-points, spin-polarised): 2.0 to 4.3 min each on 16 vCPUs (AMD EPYC)."]}}